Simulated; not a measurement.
{"formula": "NdNi2P2", "space_group": "I4/mmm", "property": "optical response and colour of a metal", "method": {"name": "r²SCAN", "program": "our DFT code", "known_error": "In our tests on 21 metals, its reflectance near 633 nm missed the measured one by 4 percentage points in the median, but by 19 to 28 in copper, TiN and AuAl₂, and in an earlier test by 38 in VN."}, "notes": ["The spectrum is that of independent particles, without local fields or spin–orbit coupling. The free electrons' damping isn't calculated, but taken as 0.1 eV. The transitions between bands are smeared by 0.1 eV, and their lifetimes, which would smooth peaks and dips, are left out.", "A reflectance is a flat surface's at normal incidence, and the colour is that of its mirror reflection in daylight. They and ε are means over polarisations. The film is free-standing and has that mean ε, and the sunlight is AM1.5G. The sphere is far smaller than the wavelength, and a value for a range is a mean over photon energy.", "The 4f electrons of Nd are held in the core, so every transition from or to them is missing.", "The lowest plasmon is taken as the first energy at which ε₁ rises through zero with an ε₂ under 2, or under 5 if that zero is sharp. The strongest peak of energy loss can lie far higher. Over 8 eV ε₁ often grazes zero, so the plasmon can be many eV wide, and another zero could have counted. Its energy hasn't been tested against measurement.", "The remaining notes are on the crystal's structure and ground state.", "Nd is calculated as trivalent, with its 4f electrons held in the core, so their moment and levels are left out. Its PAW file is pslibrary's, regenerated with an added f projector that was set by agreement with VASP."], "values": {"unscreened_plasma_energy_of_free_electrons_eV": 4.45, "least_unscreened_plasma_energy_over_polarisations_eV": 4.21, "polarisation_of_plasmon_and_onset": "along c", "lowest_plasmon_eV": 17.46, "interband_onset_eV": null, "reflectance_percent": {"450 nm": 41, "550 nm": 47, "633 nm": 49, "650 nm": 49}, "permittivity_at_633_nm": {"ε1": 1.1, "ε2": 15}, "interband_ε2": {"0.5 eV": 19, "0.75 eV": 30, "1 eV": 33, "1.25 eV": 25, "1.5 eV": 19, "2 eV": 15, "3 eV": 10, "5 eV": 9.1}, "colour_CIELAB": {"L*": 74, "a*": -1, "b*": 6, "C*": 7}, "sunlight_absorbed_by_an_opaque_piece_percent": 47, "daylight_through_a_10_nm_film_percent": 31, "width_of_hyperbolic_range_eV": 0.0, "absorption_of_a_small_sphere_in_water_um2_per_um3": {"400 to 700 nm": 18, "700 to 1350 nm": 6.1}, "mean_interband_ε2_from_800_to_2500_nm": 27}, "structure": {"cell": {"a": 3.943, "c": 9.492}, "sites": [["Nd", "2a", 0, 0, 0], ["Ni", "4d", 0, 0.5, 0.25], ["P", "4e", 0, 0, 0.3702]], "relaxed_in": "r²SCAN", "starting_structure": "a calculated one from the Materials Project"}, "ground_state": {"method": "r²SCAN", "program": "our DFT code", "energy_above_hull_meV_per_atom": 0, "magnetic_order_without_4f_moments": "none"}, "notes_on_the_results": {"notes": ["The free electrons' plasma energy is 4.45 eV (4.2 across c and 4.9 along c). The plasmon is given for light polarised along c, where the crystal conducts best. That polarisation's ε₁ first rises through zero at 0.70 eV, but with an ε₂ of 52 that is too damped to count as a plasmon. The lowest zero that is sharp, or has little loss, is the plasmon at 17.46 eV.", "Up to 8 eV, the mean ε₂ of the transitions between bands has local peaks of 35 at 0.9 eV and 10 at 6.6 eV. For light polarised along c, the ε₂ of the transitions between bands is already over 1 at 0.3 eV, the lowest energy that is looked at, so no onset is given. A clear window, in which it stays under 1 just above the plasmon, is looked for only where the plasmon lies under 5 eV.", "At 633 nm, by axis, ε is 4.0 + 15i across c and −4.7 + 15i along c. Depending on the polarisation, it reflects 45% across c and 56% along c, a contrast of 10 points by the unrounded values.", "The absorption of a small sphere of it in water has no strong, clear peak between 0.5 and 5 eV, but rises to 37 μm² per μm³ by 5 eV. The sphere's plasmon needs ε₁ near −3.5 and a small ε₂.", "From 0.80 eV to 2.69 eV, ε₁ is negative for one polarisation and positive for another, and that is the widest of several such stretches. But to count as hyperbolic it has to be larger in size than ε₂ in both, and no such range is 0.05 eV wide. Within that stretch it comes nearest at 2.12 eV, where ε is 4.3 + 15i across c and −3.9 + 13i along c."]}, "run_times": {"this_property": ["Our DFT code, r²SCAN single point with independent-particle optics (5 atoms, 864 k-points, 39 empty bands): 4.7 min on 4 vCPUs (Intel Xeon)."]}}